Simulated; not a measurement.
{"formula": "Ag2MnSnS4", "space_group": "I-4", "property": "band gap and magnetic moments under pressure", "method": {"name": "r²SCAN, from cells of slightly less and more volume with the shape and atoms relaxed, at 0 K", "program": "dft", "known_error": "In our tests of r²SCAN on nine mostly stiff crystals without moments, the gap's dE/d ln V was on average 1.0 eV from the measured one and its dE/dP 7 meV per GPa, though a soft crystal's error per GPa can be many times that, and those tests say nothing of a magnet's slopes."}, "notes": ["The slopes leave out spin–orbit coupling, which can change them.", "The remaining notes are on the crystal's structure and ground state.", "r²SCAN can choose the wrong magnetic order, or give one to a crystal that really has none."], "caution": "Some of these results are doubtful; see the notes after them.", "values": {"gap_slope_with_pressure_meV_per_GPa": 10.2, "gap_slope_with_log_volume_eV": -0.59, "least_direct_gap_slope_with_log_volume_eV": -0.59, "log_moment_slope_with_log_volume": 0.08, "hydrostatic_bulk_modulus_GPa": 57.6}, "structure": {"cell": {"a": 5.824, "c": 11.134}, "sites": [["Ag", "2a", 0, 0, 0], ["Ag", "2c", 0, 0.5, 0.25], ["Mn", "2b", 0, 0, 0.5], ["Sn", "2d", 0, 0.5, 0.75], ["S", "8g", 0.2285, 0.2505, 0.6239]], "relaxed_in": "r²SCAN", "starting_structure": "a guess, made by putting other elements into another crystal's structure, and relaxing or resizing it with learned potentials"}, "ground_state": {"method": "r²SCAN", "program": "dft", "energy_above_hull_meV_per_atom": 0, "band_gap_eV": 1.09, "band_gap_with_spin_orbit_eV": 1.08, "magnetic_order": "antiferromagnetic"}, "notes_on_the_results": {"notes": ["With 2% less and more volume (steps of 0.02 in ln V), and the shape and atoms relaxed, in the same magnetic order, the pressure changes by +1.21 and −1.10 GPa, which is a bulk modulus of 57.6 GPa. Each 1% of volume changes a by 0.32% and c by 0.36%.", "The r²SCAN gap changes by +12 meV when squeezed and by −11 meV when stretched, so dE/d ln V is −0.59 eV and dE/dP is 10.2 meV per GPa.", "The gap stays direct, so the least direct gap has nearly the same slope.", "The integral of the spin density's size, which is 0.62 μB per atom, changes by −0.16% when squeezed and by +0.15% when stretched, so d ln m/d ln V is 0.08.", "A slope of under 1 eV in the volume is within the method's error, so even its sign is unsure.", "The remaining notes are on the crystal's structure and ground state.", "Without a U, the gap in r²SCAN of a compound with moments on an open d shell can be several times too narrow."]}, "run_times": {"this_property": ["r²SCAN relaxation in a fixed cell, 5 runs (16 atoms, 100 k-points, spin-polarised): from 23 s (1 step) to 42 s (3 steps) on 16 vCPUs (AMD EPYC), summing to 2.7 min.", "r²SCAN single point with band energies, 3 runs (16 atoms, 100 k-points, bands at 52 k-points, spin-polarised): 37 to 45 s each on 16 vCPUs, summing to 2.0 min.", "Together these used 75 vCPU-minutes."]}}